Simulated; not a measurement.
{"formula": "TlFe3(SO4)2(OH)6", "space_group": "R-3m", "property": "band gap and magnetic moments under pressure", "method": {"name": "r²SCAN+U (U = 2.5 eV on Fe), from cells of slightly less and more volume with the shape and atoms relaxed, at 0 K", "program": "dft", "known_error": "In our tests of r²SCAN on nine mostly stiff crystals without moments, the gap's dE/d ln V was on average 1.0 eV from the measured one and its dE/dP 7 meV per GPa, though a soft crystal's error per GPa can be many times that, and those tests say nothing of a magnet's slopes."}, "notes": ["The slopes leave out spin–orbit coupling, which can change them.", "The remaining notes are on the crystal's structure and ground state.", "In our tests on oxides, the gap in r²SCAN with a U missed measured ones by 0.5 eV on average, and was about as often too wide as too narrow.", "r²SCAN+U can choose the wrong magnetic order, or give one to a crystal that really has none."], "caution": "The crystal's structure or ground state is in some doubt; see the notes after the results.", "structure": {"cell": {"a": 7.365, "c": 17.638}, "sites": [["Tl", "3a", 0, 0, 0], ["Fe", "9d", 0.5, 0, 0.5], ["H", "18h", 0.1382, 0.8618, 0.5557], ["S", "6c", 0, 0, 0.3053], ["O", "6c", 0, 0, 0.3882], ["O", "18h", 0.1097, 0.8903, 0.7235], ["O", "18h", 0.1281, 0.8719, 0.1373]], "relaxed_in": "r²SCAN+U (U = 2.5 eV on Fe)", "starting_structure": "a measured one from the Crystallography Open Database"}, "values": {"gap_slope_with_pressure_meV_per_GPa": -103, "gap_slope_with_log_volume_eV": 4.62, "least_direct_gap_slope_with_log_volume_eV": 4.9, "log_moment_slope_with_log_volume": 0.04, "hydrostatic_bulk_modulus_GPa": 44.9}, "ground_state": {"method": "r²SCAN+U", "program": "dft", "energy_above_hull_meV_per_atom": 0, "band_gap_eV": 1.99, "band_gap_with_spin_orbit_eV": 1.98, "magnetic_order": "ferrimagnetic", "kind_of_order_is_decided_in_this_method": false}, "notes_on_the_results": {"notes": ["With 2% less and more volume (steps of 0.02 in ln V), and the shape and atoms relaxed, in the same magnetic order, the pressure changes by +0.97 and −0.83 GPa, which is a bulk modulus of 44.9 GPa. Each 1% of volume changes a by 0.17% and c by 0.66%.", "The r²SCAN+U gap changes by −92 meV when squeezed and by +92 meV when stretched, so dE/d ln V is 4.62 eV and dE/dP is −102.9 meV per GPa.", "The least direct gap changes by −102 meV when squeezed and by +94 meV when stretched, so its dE/d ln V is 4.90 eV and its dE/dP is −109.0 meV per GPa.", "The integral of the spin density's size, which is 0.55 μB per atom, changes by −0.09% when squeezed and by +0.09% when stretched, so d ln m/d ln V is 0.04. The net moment doesn't change.", "The remaining notes are on the crystal's structure and ground state.", "The crystal's relaxation began in space group R32 with 26 atoms in the primitive cell, and ended within 0.03 Å of the higher symmetry of space group R-3m.", "The magnetic order is undecided, since the lowest states are too close to rank with confidence.", "The gap depends on the order: in r²SCAN+U and on the same k-points, another state, with opposed spins and no net moment, has a gap that is 0.17 eV wider.", "A non-collinear magnetic order, of which none was calculated, is likely to be lower.", "In its magnetic order, a distortion shifts atoms by up to 0.01 Å, which is averaged out in the structure that is given."]}, "run_times": {"this_property": ["r²SCAN+U relaxation in a fixed cell, 7 runs (26 atoms, 5×5×5 k-mesh, spin-polarised): from 24 s (1 step) to 56 s (7 steps) on 16 vCPUs (AMD EPYC), summing to 4.8 min.", "r²SCAN+U single point with band energies, 3 runs (26 atoms, 5×5×5 k-mesh, bands at 27 k-points, spin-polarised): 18 to 38 s each on 16 vCPUs (AMD EPYC), summing to 79 s.", "Together these used 98 vCPU-minutes."]}}